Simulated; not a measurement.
{"formula": "TiMnRhSi", "space_group": "F-43m", "property": "lattice thermal conductivity", "of": {"temperature_K": 600}, "method": {"name": "the phonons' Boltzmann equation with three-phonon, four-phonon and isotope scattering, and wave-like tunnelling between branches, on forces from r²SCAN", "program": "The DFT code, phono3py 4.13 and FourPhonon 1.3, with our own scripts for the force constants", "known_error": "In our test of r²SCAN near 300 K on 44 crystals that are bonded in three dimensions, it lay typically 13% above single crystals' measured values and 50% above polycrystals', and one in ten was off by a factor of 2."}, "notes": ["The conductivity is a mean over directions, for the perfect lattice as it is at 0 K, whether or not that survives to this temperature.", "The force constants were fitted to the forces in 84 randomly displaced supercells, with Born charges found by perturbation theory with r²SCAN.", "The strongest bonds set the cubic forces' share, which says little of a loosely held atom.", "The carriers' medians are weighted by the heat that each mode carries, and that of the free path needn't be the product of the other two. These medians follow whichever modes still carry the heat, so more scattering can raise them.", "Branches are counted from the lowest at each wavevector.", "The phonons' mesh has 3,375 wavevectors, and a listed mode's share of the heat is that of all its equivalent wavevectors together. The modes nearest Γ also stand for the longer waves that the mesh misses, so their shares, and those of the lowest frequencies, depend on the mesh.", "Tunnelling between branches is in the conductivity, and is left out of the shares of the heat and of the medians.", "The grains' walls are taken to scatter every phonon.", "The crystal is taken as perfectly ordered, and any mixing of its elements on one kind of site, as in a solid solution, would usually lower the conductivity, and greatly if their masses differ widely.", "Wavevectors q are in the reciprocal axes of the conventional cell.", "The remaining notes are on the crystal's structure and ground state.", "In an intermetallic compound, boride, carbide or silicide of a transition metal, the gap in r²SCAN can be too wide as well as too narrow."], "structure": {"cell": {"a": 5.856}, "sites": [["Ti", "4a", 0, 0, 0], ["Mn", "4c", 0.25, 0.25, 0.25], ["Rh", "4d", 0.75, 0.75, 0.75], ["Si", "4b", 0.5, 0.5, 0.5]], "relaxed_in": "r²SCAN", "starting_structure": "a calculated one from the Open Quantum Materials Database"}, "values": {"conductivity_W_per_m_K": 12, "isotopically_pure_conductivity_W_per_m_K": 12, "conductivity_in_100_nm_grains_W_per_m_K": 9.6, "frequency_below_which_heat_is_carried_in_100_nm_grains_cm-1": {"50%": 150, "90%": 286}, "percent_of_heat_by_the_lowest_three_branches_in_100_nm_grains": 69, "lattice_thermal_diffusivity_mm2_per_s": 3.8, "isochoric_heat_capacity_MJ_per_m3_K": 3.19, "heat_carriers": {"median_free_path_nm": 15, "median_speed_km_per_s": 3.1, "median_lifetime_ps": 5.6, "percent_of_heat_capacity_that_carries_half_the_heat": 4.2}, "frequency_below_which_heat_is_carried_cm-1": {"50%": 140, "90%": 278}, "percent_of_heat_by_frequency_cm-1": {"0 to 50": 11, "50 to 100": 19, "100 to 150": 26, "150 to 200": 18, "200 to 250": 7, "250 to 300": 13, "300 to 350": 2, "over 350": 4}, "percent_of_heat_by_branch": {"1": 20, "2": 23, "3": 31, "4": 3, "5": 5, "6": 5, "7 to 12": 13}, "modes_that_carry_the_most_heat": [{"branch": 3, "at": "q = (1/15, 1/15, 1/15)", "equivalent_wavevectors": 8, "frequency_cm-1": 47, "speed_km_per_s": 7.1, "lifetime_ps": 25, "percent_of_heat": 3.8}, {"branch": 3, "at": "q = (2/15, 0, 0)", "equivalent_wavevectors": 6, "frequency_cm-1": 57, "speed_km_per_s": 7.3, "lifetime_ps": 24, "percent_of_heat": 2.6}, {"branch": 3, "at": "q = (1/5, 1/15, 1/15)", "equivalent_wavevectors": 24, "frequency_cm-1": 91, "speed_km_per_s": 6.8, "lifetime_ps": 7.3, "percent_of_heat": 2.2}, {"branch": 2, "at": "q = (1/15, 1/15, 1/15)", "equivalent_wavevectors": 8, "frequency_cm-1": 28, "speed_km_per_s": 4.2, "lifetime_ps": 37, "percent_of_heat": 1.9}, {"branch": 1, "at": "q = (1/15, 1/15, 1/15)", "equivalent_wavevectors": 8, "frequency_cm-1": 28, "speed_km_per_s": 4.2, "lifetime_ps": 37, "percent_of_heat": 1.9}, {"branch": 3, "at": "q = (1/3, 1/5, 1/15)", "equivalent_wavevectors": 48, "frequency_cm-1": 150, "speed_km_per_s": 5.2, "lifetime_ps": 5.9, "percent_of_heat": 1.7}, {"branch": 3, "at": "q = (2/15, 2/15, 0)", "equivalent_wavevectors": 12, "frequency_cm-1": 77, "speed_km_per_s": 6.9, "lifetime_ps": 9.4, "percent_of_heat": 1.6}, {"branch": 3, "at": "q = (4/15, 2/15, 0)", "equivalent_wavevectors": 24, "frequency_cm-1": 119, "speed_km_per_s": 6.2, "lifetime_ps": 6.9, "percent_of_heat": 1.5}], "heat_capacity_weighted_anharmonic_linewidth_percent_of_frequency": 0.69, "cubic_forces_at_classical_thermal_displacements_percent_of_harmonic": 14, "four_phonon_percent_of_heat_carrying_phonons_scattering": 11, "tunnelling_percent_of_conductivity": 1}, "ground_state": {"method": "r²SCAN", "program": "dft", "energy_above_hull_meV_per_atom": 65, "magnetic_order": "none"}, "notes_on_the_results": {"notes": ["The conductivity would be 16% higher without four-phonon scattering, and 2% lower in the relaxation-time approximation.", "Our own correction for the longest sound waves, which phono3py's mesh samples poorly, gives 6% of the conductivity.", "By the fitted force constants, the lowest optical mode at Γ is 272 cm⁻¹, with 50% of its kinetic energy on Rh, 36% on Ti and 11% on Si; and the lowest mode of the waves that double the cell, at L, is 153 cm⁻¹, moving the atoms mostly across the wavevector, with 72% of its kinetic energy on Rh and 21% on Ti. A mode can be low because its atoms are heavy, so these shares needn't show which atom is held most loosely.", "A separate calculation of its harmonic spectrum, by frozen waves, found no imaginary mode at its own wavevectors."]}, "run_times": {"this_property": ["Drawing of randomly displaced supercells: 1 s on 4 vCPUs (AMD EPYC).", "r²SCAN single point, 84 runs: from 12 s (20 atoms, 16 k-points) to 40 s (32 atoms, 18 k-points) on 4 vCPUs (AMD EPYC), summing to 33 min.", "r²SCAN single point, 4 runs (32 atoms): from 16 s (36 k-points) to 31 s (48 k-points) on 16 vCPUs (AMD EPYC), summing to 85 s.", "r²SCAN DFPT permittivity and Born charges with their ground state (4 atoms, 432 k-points, further k-points of its own for the field's response): 9 s on 4 vCPUs (AMD EPYC).", "phono3py and FourPhonon, phonon Boltzmann transport with three-phonon scattering and randomly sampled four-phonon processes, after a fit of force constants to given forces (4 atoms, 3,375 three-phonon q-points): 80 s on 16 vCPUs (AMD EPYC).", "Together these used 2.9 vCPU-hours."]}}